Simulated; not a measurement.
{"formula": "PtOCl3", "space_group": "P2/c", "property": "orbital make-up of the electronic states", "method": {"name": "r²SCAN+rVV10, with Löwdin's projections of the states", "program": "our DFT code", "known_error": "In our tests on 61 crystals, our DFT code and VASP agreed within 0.05 eV on a centre and 1 point on a share nine times in ten, but another choice of orbitals often changes a share by 10 to 60% of itself, and typically moves a centre by 0.1 eV, or by 0.3 for an early metal's d and 0.7 for a metal's p."}, "notes": ["Our DFT code projects the states on free atoms' orbitals, made orthogonal by Löwdin's method, and our own script averages over energy, so counts and shares are approximate.", "A shell's centre is the mean energy of the middle 80% of its filled states, over all its element's atoms, and its marks are the means around their 10% and 90% points. Its count includes its share of the bonds, so a formally empty shell has one too.", "What a shell has below the lowest energy that is counted, as in the 2s bands of N, O and F, is left out, so its count can be short.", "Energies are from the valence-band top, and states are counted down to −12 eV. A shell may have gaps between its marks, so its centre is a mean and needn't be a level. Weight in a distant band can pull a mark far out, and the centre too.", "The shares of the highest filled and the lowest empty state are means over any states that are degenerate with them. Those within 0.3 eV can differ, since a flatter band nearby can outweigh that state.", "The rest of the states lies in shells that aren't named, such as most elements' outer s, or in no orbital, as between the atoms. Most metals' empty p shells aren't projected on, so their neighbours' counts and shares take in part of that weight.", "These states are calculated without spin–orbit coupling, which would split Pt 5d.", "The remaining notes are on the crystal's structure and ground state.", "In our tests on compounds of Rh, Ir, Pd, Pt or Au with oxygen or a halogen, the gap in r²SCAN+rVV10 was typically 30 to 50% narrower than HSE06's, which may itself be too wide."], "structure": {"cell": {"a": 6.414, "b": 5.94, "c": 12.398, "beta": 91.26}, "sites": [["Pt", "4g", 0.0643, 0.1134, 0.1248], ["O", "4g", 0.0264, 0.3998, 0.3018], ["Cl", "4g", 0.1228, 0.2355, 0.5268], ["Cl", "4g", 0.2353, 0.0243, 0.7826], ["Cl", "4g", 0.3616, 0.2615, 0.057]], "relaxed_in": "r²SCAN+rVV10", "starting_structure": "a calculated one from the Alexandria database"}, "values": {"filled_shells": {"Pt 5d": {"electrons_per_atom": 8.0, "centre_eV": -4.0, "lower_mark_eV": -6.5, "upper_mark_eV": -1.1}, "O 2p": {"electrons_per_atom": 4.1, "centre_eV": -4.61, "lower_mark_eV": -8.3, "upper_mark_eV": -0.2}, "Cl 3p": {"electrons_per_atom": 5.2, "centre_eV": -3.06, "lower_mark_eV": -6.0, "upper_mark_eV": -0.9}}, "shares_within_0.3_eV_of_the_valence_band_top_percent": {"O 2p": 64, "Pt 5d": 19, "Cl 3p": 15, "the rest": 3}, "shares_within_0.3_eV_of_the_conduction_band_bottom_percent": {"Cl 3p": 50, "Pt 5d": 40, "O 2p": 5, "the rest": 4}, "shares_of_the_highest_filled_state_percent": {"O 2p": 61, "Pt 5d": 18, "Cl 3p": 18, "the rest": 2}, "shares_of_the_lowest_empty_state_percent": {"Cl 3p": 50, "Pt 5d": 41, "O 2p": 5, "the rest": 4}}, "ground_state": {"method": "r²SCAN+rVV10", "program": "our DFT code", "energy_above_hull_meV_per_atom": 117, "magnetic_order": "none"}, "run_times": {"this_property": ["Our DFT code, r²SCAN+rVV10 single point with density of states (20 atoms, 60 k-points, 450-point k-mesh for the density of states): 79 s on 16 vCPUs (Intel Xeon)."]}}